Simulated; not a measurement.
{"formula": "Pt2BrCl", "space_group": "R3m", "property": "refractive index and optical absorption", "method": {"name": "r²SCAN+rVV10 by independent particles, moved to HSE06's gap, without excitons, local fields, phonons or spin–orbit coupling", "program": "dft", "known_error": "In our tests on 54 crystals with direct gaps over 1.2 eV, it missed the refractive index measured below the gap by 3% on average, while Abbe numbers were about a quarter too high, and absorption near the edge was often only half the measured."}, "notes": ["Local fields would lower the index and the absorption most for light polarised perpendicular to its layers. In our tests on four layered semiconductors, that index less the one within the layers was 0.2 to 0.6 too high, so a large birefringence may be half the real one, and a small one many times too small or of the wrong sign. If p, d or f levels of Pt form a band edge, spin–orbit coupling mixes them, which can shrink the spread between polarisations.", "The onsets share the error of HSE06's gap. We have no test on such crystals, and in our tests on nine compounds of Pd, Pt or Ir without moments, none an oxide, fluoride or chloride, HSE06 missed the measured gap by 0.3 eV on average, either way.", "Coordinates of k are in the reciprocal axes of the conventional cell."], "caution": "The crystal's structure or ground state is in some doubt; see the notes after the results.", "values": {"refractive_index_at_long_wavelengths": 3.6, "electronic_permittivity": 12.9, "refractive_index_at_589_nm": 5.55, "refractive_index_at_589_nm_by_polarisation": {"across c": 6.06, "along c": 4.36}, "birefringence_at_long_wavelengths": 0.503, "birefringence_at_589_nm": 1.707, "abbe_number": null, "onset_of_direct_absorption_at_1_per_μm_eV": 1.69, "onset_above_band_gap_eV": 0.21, "onset_of_direct_absorption_at_10_per_μm_eV": 2.04, "direct_absorption_at_589_nm_per_μm": 19, "efficiency_of_an_ideal_solar_cell_0.5_μm_thick_by_direct_absorption_percent": 24.4}, "structure": {"cell": {"a": 3.637, "c": 21.743}, "sites": [["Pt", "3a", 0, 0, 0], ["Pt", "3a", 0, 0, 0.266], ["Br", "3a", 0, 0, 0.5312], ["Cl", "3a", 0, 0, 0.7282]], "relaxed_in": "r²SCAN+rVV10", "starting_structure": "a calculated one from the Alexandria database"}, "ground_state": {"method": "r²SCAN+rVV10", "program": "dft", "energy_above_hull_meV_per_atom": 3, "magnetic_order": "none"}, "notes_on_the_results": {"notes": ["Every transition is moved up by 0.38 eV, which makes the least direct gap 1.66 eV, as in HSE06. The band gap in HSE06 is 1.48 eV, and without phonons nothing is absorbed between the two.", "The transition across r²SCAN+rVV10's least direct gap, at the zone-boundary point k = (0, 0, 1.5), is allowed: its Kane energy 2|p|²/m is 2.77 eV, as a mean over polarisations (4.2 across c and 0.00 along c). That is summed over the 2 transitions within about 0.03 eV of the lowest.", "Some polarisation reaches 1 per μm at 1.67 eV, and at 2.00 eV all of them do, a spread of 0.33 eV. By axis, it is first reached at 1.67 eV across c and 2.00 eV along c.", "Up to 9 eV, the mean ε₂, smoothed by 0.1 eV, has peaks of 25 at 2.7 eV and 8.7 at 6.8 eV.", "Light of 589 nm lies above the direct gap, so the index there is the real part of a complex one, which we haven't tested and which can change fast with the wavelength. The mean index doesn't rise from 656 nm to 486, where it is 4.79 and 4.60, so it has no Abbe number.", "Sunlight (AM1.5G) offers 29.8 mA/cm² above the band gap of 1.48 eV, of which a film 500 nm thick on a mirror, with no reflection at its front, absorbs 22.7 by direct transitions. With only the radiative loss of a perfect absorber with that gap, a film's efficiency would be 24.4%.", "The remaining notes are on the crystal's structure and ground state.", "In our tests on compounds of Rh, Ir, Pd, Pt or Au with oxygen or a halogen, so narrow a gap in r²SCAN+rVV10 was typically 45 to 65% narrower than HSE06's, which may itself be too wide."]}, "run_times": {"this_property": ["HSE06 single point with band energies (4 atoms, 256 k-points, bands at 2 k-points): 33 s on 16 vCPUs (Intel Xeon).", "r²SCAN+rVV10 single point with independent-particle optics (4 atoms, 242 k-points, 121-point k-mesh for the optics, 52 bands, k·p interpolation between the k-points): 42 s on 4 vCPUs (Intel Xeon).", "r²SCAN+rVV10 single point with independent-particle optics (4 atoms, 242 k-points, 1 k-point for the optics, 17 empty bands): 21 s on 4 vCPUs (Intel Xeon).", "Together these used 13 vCPU-minutes."]}}